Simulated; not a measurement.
{"formula": "Ag2Ga", "space_group": "P-62m", "property": "relaxed structure and formation energy", "method": {"name": "r²SCAN", "program": "our DFT code", "known_error": "On alloys and other crystals with few anions or none in our tests, it missed measured formation enthalpies by 0.05 eV per atom and volumes by 1.5% on average."}, "notes": ["A learned potential took the relaxation's first steps, and DFT finished it. No distortion of lower symmetry was looked for, except any that an order of spins or orbitals brings, so the crystal may be unstable against one.", "The hull is built from a list of measured and predicted phases of these elements, in the same method. Most of those were relaxed by a learned potential and then loosely by DFT, which in a few left the potential's cell as it was.", "In our tests the cohesive energies of 22 transition metals missed by 0.4 eV per atom on average, and a compound carries its elements' errors in proportion.", "The states at the Fermi level are averaged over about 0.1 eV.", "A label such as Ag1 counts that element's sites, in the structure's order.", "The formation energy is relative to fcc Ag and α-Ga."], "structure": {"cell": {"a": 7.752, "c": 2.899}, "sites": [["Ag", "3f", 0.3634, 0, 0], ["Ag", "3g", 0.6962, 0, 0.5], ["Ga", "1a", 0, 0, 0], ["Ga", "2d", "1/3", "2/3", 0.5]], "relaxed_in": "r²SCAN", "before_relaxation": {"source": "a calculated one from the Materials Project", "space_group": "P-62m", "cell": {"a": 7.733, "c": 2.912}, "sites": [["Ag", "3f", 0.3619, 0, 0], ["Ag", "3g", 0.695, 0, 0.5], ["Ga", "1a", 0, 0, 0], ["Ga", "2d", "1/3", "2/3", 0.5]]}}, "values": {"formation_energy_eV_per_atom": -0.011, "energy_above_hull_meV_per_atom": 1, "cohesive_energy_eV_per_atom": 2.87, "band_gap_eV": 0.0, "states_at_fermi_level_per_eV_per_atom": 0.31, "unenhanced_sommerfeld_coefficient_mJ_per_K2_per_mol_of_atoms": 0.73, "density_g_per_cm3": 9.42, "volume_Å3_per_atom": 16.77, "magnetic_order": "none", "dimensions_of_bonding": 3, "is_polar": false, "nearest_neighbours_Å": {"Ag–Ga": 2.71}, "neighbours": {"Ag1": "5 Ga (1 at 2.82 and 4 at 2.87 Å) and 8 Ag (2 at 2.90, 2 at 2.96 and 4 at 2.99 Å)", "Ag2": "4 Ga (2 at 2.71 and 2 at 2.77 Å) and 8 Ag (2 at 2.90, 2 at 2.96 and 4 at 2.99 Å) [anticuboctahedron]", "Ga1": "9 Ag (6 at 2.77 and 3 at 2.82 Å) and 2 Ga at 2.90 Å", "Ga2": "9 Ag (3 at 2.71 and 6 at 2.87 Å) and 2 Ga at 2.90 Å"}, "lowest_mixture_of_other_formulas": [{"formula": "Ag3Ga", "space_group": "R3", "share_of_atoms": 0.889, "formation_energy_eV_per_atom": -0.014, "structure_is_by_analogy": true}, {"formula": "Ga", "share_of_atoms": 0.111}], "energy_above_that_mixture_meV_per_atom": 1}, "notes_on_the_results": {"notes": ["Only estimates put some other structures of this formula higher, so one may still be lower. They rest partly on a stored DFT result in VASP's r²SCAN, shifted by a fit to the scale of our DFT code's r²SCAN, and partly on a structure that a learned potential relaxed, and DFT didn't. The nearest are in space groups Cmc2_1 and Cmcm, and are estimated to lie about 10 and 30 meV per atom higher.", "The relaxed crystal is itself among the listed phases, one from the Materials Project, and the Materials Project or the COD lists a sample in its space group.", "No lower state came from starting with parallel spins."]}, "run_times": {"relaxation_and_ground_state": ["Our DFT code, r²SCAN single point, 5 runs (9 atoms): from 8 s (300 k-points, light settings) to 55 s (300 k-points, spin-polarised, light settings) on 4 vCPUs (AMD EPYC), summing to 2.1 min.", "Our DFT code, r²SCAN relaxation (9 atoms, 325 k-points, 4 steps): 40 s on 4 vCPUs (AMD EPYC).", "Our DFT code, r²SCAN single point with band energies (9 atoms, 350 k-points, bands at 164 k-points): 26 s on 16 vCPUs (AMD EPYC).", "Together these used 18 vCPU-minutes."]}}